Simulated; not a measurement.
{"subject": "A step of wet etching: the Ge–Si bond of GeH(GeH₃)₂–SiH₃, attacked in water by OH⁻, with 3 further water molecules", "context": "The cluster is a free molecule that stands for one site of SiGe, with no lattice to hold it. The etchant is met in TMAH, KOH and ammonia baths. Clusters and etchants are crossed systematically, so this needn't be a workable etch, and one step's rate isn't a film's etch rate.", "cluster_smiles": "[GeH3][GeH:1]([GeH3])[SiH3:2]", "etchant_smiles": "[OH-:3]", "numbered_atoms": "1 is the centre, 2 leaves it, and 3 or an atom like it attacks. Protons on N, O, S and halogens are free to move, so the names are of the starting forms.", "total_charge": -1, "method": {"search": "A learned potential (OrbMol-v2), with a correction for the solvent that we fitted to DFT, searched at random for the complexes, intermediates and saddles, with protons passing directly or by way of the other molecules. It kept only paths on which the named etchant breaks the named bond, though a water may bind the centre too, and which leave the cluster's other bonds whole. So an attack by another of the molecules, on another bond or on a capping group may be faster. Most of that search ran on a quicker network that we taught to copy the potential, which then refined the lowest. All structures are closed shells, so no path by way of radicals, or of the solid's own electrons and holes, was searched.", "structures_and_vibrations": "B3LYP-D4 in PySCF, in a C-PCM continuum of water with SMD's radii (but at least 2 Å for metals), then converged the lowest candidates, followed each saddle downhill to both its ends by relaxations in short steps, and gave the vibrations, by differences of its forces. Its basis is def2-SVP on H to F, and def2-TZVP on heavier atoms without the main groups' f functions, with diffuse functions on N, chalcogens and halogens. Every structure, vibration and energy here is from DFT or beyond. ", "energies": "Final energies are single points by PySCF, in the def2-TZVPD basis with density fitting, in SMD's continuum of water at 25 °C, with SMD18's radii for Br and I and at least 2 Å for each metal. Elements past Kr have def2's scalar-relativistic core potentials, and there is no other relativity, no spin–orbit coupling and no counterpoise correction. The second continuum is C-PCM, with 1.2 times the van der Waals radii (1.32 Å for H, and at least 2.4 Å for metals) and no surface tensions. The values in a vacuum are on the same structures. There most ions with two or more negative charges don't bind their last electrons, which only the basis holds in. CCSD(T) is a composite estimate of its basis limit in a vacuum, with ωB97M-V's solvation energy added: Hartree–Fock in quadruple zeta, MP2's correlation extrapolated from triple and quadruple zeta (both by PySCF), and Psi4's DLPNO-CCSD(T) less its local MP2 in triple zeta, with its normal cut-offs, but for a tight one on pairs and looser ones on triples. The bases are jun-cc-pV(n+d)Z for H, B to F and Al to Cl, cc-pwCVnZ for the d block, and aug-cc-pwCVnZ less its highest diffuse shell for the heavier p block, with core potentials from Cu on. The d block's outer cores and the heavier p block's d shells are correlated, and other cores are frozen. On 14 small reactions of ours, the local approximation was 0.014 eV (0.6% of their mean size) from canonical CCSD(T) on average, and at most 0.04 eV (3%), and bound every complex a little too weakly.", "charges_and_bond_orders": "Charges, Wiberg's bond orders (both in intrinsic atomic orbitals) and frontier levels are ωB97M-V's in SMD. Atoms are numbered by their lines in that point's own structure, and angles are in degrees.", "free_energies": "A free energy adds to each method's energy the zero-point and thermal terms of a rigid rotor and harmonic oscillator, with Grimme's free-rotor entropy for soft modes, at 1 mol/L. Each state is the lowest arrangement that was found for it, with no symmetry number or entropy of conformers, so values are for one bond. Changes of conformer and of hydrogen bonds, the moves of protons away from an intermediate's centre or within the reactants' and products' complexes, and a metal's uptake of water are all taken to be fast.", "barriers_and_rates": "The barrier is the largest rise in free energy along the path, from the separate reactants, their complex, or any intermediate that is reached before that rise's top. B3LYP-D4, with estimated thermal terms, judges which minima off the path are so reached. But where such a minimum seemed deep enough to raise the barrier, and its way in lay within about 30 kJ/mol of that top, ωB97M-V at 25 °C settles it for all methods. Every method's barrier is along the path that is lowest by ωB97M-V, which needn't be its own lowest. Rates are Eyring's, with no tunnelling or recrossing. The continuum is that of pure water at 25 °C at every temperature, which is a rough stand-in for a hot or concentrated bath, and its own entropy is counted in the energy. Bringing molecules together costs a gas's entropy here, so a barrier from the separate reactants probably grows too fast with temperature, by roughly 15 kJ/mol in 100 K, and these rates give no reliable activation energy."}, "known_errors": "These calculations missed their check against measurements, in every method. On 31 measured rates of molecules in water, ωB97M-V's barriers are 13 kJ/mol (17%) off on average, which is over a hundredfold in rate. It orders 49 of 53 clearly different pairs of molecules' rates rightly, but its differences are about as far off as the measured ones are large. Against 19 etch rates of Si, Ge and their compounds, each taken as one site's barrier, it's 27 kJ/mol (30%) off, and orders only 16 of 21 clear pairs rightly, so it doesn't predict selectivities. Its 22 activation energies are 30 kJ/mol (51%) too low on average. No molecule tested an oxidation, fluoride's attack on Si, or any bond of Si or Ge but Si–O, and nothing tested HfO₂, ZrO₂, a low-k film or any III–V compound but AlN. For bonds of Ge, ωB97M-V rightly makes SiGe slower than Si in TMAH, but with a barrier 40 kJ/mol (46%) too high. That of Ge in H₂O₂ is 57 (83%) too high, which wrongly makes it slower than Si there, though it really etches far faster. Water's own path also runs in such a bath, so a barrier above water's doesn't mean that this etchant slows the step. In our own tests, three new searches in place of the one, with an earlier and less thorough way of following them up, moved 102 barriers by 4 kJ/mol (6%) on average, 13 of them by over 10, and by at most 26. Converging and vibrating the structures again in a triple-zeta basis on every atom moved 21 smaller cases' barriers by 1.2 kJ/mol (1.4%) on average, and by at most 4. The forces leave out the grid's response. Adding it, on a finer grid, moved 34 structures' free energies by 0.3 kJ/mol on average (0.4% of a typical barrier), and by at most 3.", "separate_reactants": {"about": "The zero of every level is the cluster alone at 1 mol/L, and the etchant together with its waters at 1 mol/L, each in the continuum.", "cluster": {"centre": "Ge2", "centre's_charge": -0.03, "centre's_neighbours": [{"atoms": "Ge2–Si1", "group": "SiH₃, which leaves", "length_ang": 2.389, "bond_order": 1.0, "charge": 0.44}, {"atoms": "Ge2–Ge3", "group": "GeH₃", "length_ang": 2.439, "bond_order": 0.99, "charge": 0.28, "angle_from_the_leaving_atom": 110}, {"atoms": "Ge2–Ge4", "group": "GeH₃", "length_ang": 2.439, "bond_order": 0.99, "charge": 0.28, "angle_from_the_leaving_atom": 111}, {"atoms": "Ge2–H8", "group": "H", "length_ang": 1.548, "bond_order": 0.96, "charge": -0.06, "angle_from_the_leaving_atom": 109}], "highest_filled_eV": -9.323, "lowest_empty_eV": 1.135}, "etchant_with_its_waters": {"molecules": "OH⁻ + 3 H₂O", "highest_filled_eV": -9.85}}, "mechanism": "direct: no adduct of the new group was found to lie on the path", "lowest_path_found": [{"point": "the reactants' complex", "molecules": "Ge₃SiH₁₀ + OH⁻ + 3 H₂O", "free_energy_at_25_C_kJ_per_mol": {"ωB97M-V": 32.4, "PBE0-D3(BJ)": 31.6, "r²SCAN-D4": 32.2, "LC-ωPBE-D3(BJ)": 32.7, "ωB97M-V in C-PCM": 44.4}, "energy_without_thermal_terms_by_ωB97M-V_kJ_per_mol": -23.8, "centre": "Ge2", "centre's_charge": -0.03, "centre's_neighbours": [{"atoms": "Ge2–Si4", "group": "SiH₃, which leaves", "length_ang": 2.39, "bond_order": 0.99, "charge": 0.45}, {"atoms": "Ge2–Ge1", "group": "GeH₃", "length_ang": 2.438, "bond_order": 0.99, "charge": 0.29, "angle_from_the_leaving_atom": 110}, {"atoms": "Ge2–Ge3", "group": "GeH₃", "length_ang": 2.438, "bond_order": 0.99, "charge": 0.28, "angle_from_the_leaving_atom": 110}, {"atoms": "Ge2–H12", "group": "H", "length_ang": 1.547, "bond_order": 0.96, "charge": -0.06, "angle_from_the_leaving_atom": 108}], "imaginary_modes_counted_as_real_per_cm": ["27i"]}, {"point": "held point 1", "what": "No lower saddle was found for this part, in which Ge2–O5 forms and Ge2–Si4 breaks. In its place this is the structure relaxed with Ge2–Si4 held apart, from which DFT falls to the bonded side when it's let go.", "force_left_on_that_bond_eV_per_ang": 0.13, "free_energy_at_25_C_kJ_per_mol": {"ωB97M-V": 116.5, "PBE0-D3(BJ)": 125.5, "r²SCAN-D4": 126.0, "LC-ωPBE-D3(BJ)": 134.4, "ωB97M-V in C-PCM": 115.1}, "energy_without_thermal_terms_by_ωB97M-V_kJ_per_mol": 56.3, "centre": "Ge2", "centre's_charge": 0.54, "centre's_neighbours": [{"atoms": "Ge2–Si4", "group": "SiH₃, which leaves", "length_ang": 3.906, "bond_order": 0.05, "charge": -0.31}, {"atoms": "Ge2–Ge1", "group": "GeH₃", "length_ang": 2.444, "bond_order": 0.96, "charge": 0.24, "angle_from_the_leaving_atom": 72}, {"atoms": "Ge2–Ge3", "group": "GeH₃", "length_ang": 2.446, "bond_order": 0.96, "charge": 0.26, "angle_from_the_leaving_atom": 75}, {"atoms": "Ge2–O5", "group": "OH", "length_ang": 1.865, "bond_order": 0.69, "charge": -0.85, "hydrogen_bonds_accepted": 1, "angle_from_the_leaving_atom": 178}, {"atoms": "Ge2–H12", "group": "H", "length_ang": 1.537, "bond_order": 0.95, "charge": -0.08, "angle_from_the_leaving_atom": 80}]}, {"point": "intermediate 1", "what": "an intermediate with the bond broken and a new group on the centre", "molecules": "Ge₃H₈O + SiH₃⁻ + 3 H₂O", "free_energy_at_25_C_kJ_per_mol": {"ωB97M-V": 109.6, "PBE0-D3(BJ)": 114.9, "r²SCAN-D4": 113.4, "LC-ωPBE-D3(BJ)": 128.0, "ωB97M-V in C-PCM": 109.9}, "energy_without_thermal_terms_by_ωB97M-V_kJ_per_mol": 49.4, "centre": "Ge2", "centre's_charge": 0.54, "centre's_neighbours": [{"atoms": "Ge2–Si4", "group": "SiH₃, which leaves", "length_ang": 4.2, "bond_order": 0, "charge": -0.28}, {"atoms": "Ge2–Ge1", "group": "GeH₃", "length_ang": 2.437, "bond_order": 0.98, "charge": 0.27, "angle_from_the_leaving_atom": 147}, {"atoms": "Ge2–Ge3", "group": "GeH₃", "length_ang": 2.441, "bond_order": 0.96, "charge": 0.25, "angle_from_the_leaving_atom": 69}, {"atoms": "Ge2–O5", "group": "OH", "length_ang": 1.845, "bond_order": 0.72, "charge": -0.82, "hydrogen_bonds_accepted": 2, "angle_from_the_leaving_atom": 48}, {"atoms": "Ge2–H12", "group": "H", "length_ang": 1.549, "bond_order": 0.93, "charge": -0.09, "angle_from_the_leaving_atom": 96}]}, {"point": "saddle 1", "what": "Between the two ends of its descents, H19 moves from O5 to Si4.", "unstable_mode_per_cm": "1218i", "that_mode_mostly_changes": ["O5–H19", "Si4–H19"], "free_energy_at_25_C_kJ_per_mol": {"ωB97M-V": 124.8, "PBE0-D3(BJ)": 122.5, "r²SCAN-D4": 112.2, "LC-ωPBE-D3(BJ)": 136.3, "ωB97M-V in C-PCM": 120.7}, "energy_without_thermal_terms_by_ωB97M-V_kJ_per_mol": 74.5, "centre": "Ge2", "centre's_charge": 0.55, "centre's_neighbours": [{"atoms": "Ge2–Si4", "group": "SiH₃, which leaves", "length_ang": 4.125, "bond_order": 0, "charge": 0.02}, {"atoms": "Ge2–Ge1", "group": "GeH₃", "length_ang": 2.44, "bond_order": 0.96, "charge": 0.24, "angle_from_the_leaving_atom": 141}, {"atoms": "Ge2–Ge3", "group": "GeH₃", "length_ang": 2.445, "bond_order": 0.96, "charge": 0.23, "angle_from_the_leaving_atom": 70}, {"atoms": "Ge2–O5", "group": "OH", "length_ang": 1.812, "bond_order": 0.8, "charge": -0.89, "hydrogen_bonds_accepted": 2, "angle_from_the_leaving_atom": 44}, {"atoms": "Ge2–H12", "group": "H", "length_ang": 1.553, "bond_order": 0.92, "charge": -0.11, "angle_from_the_leaving_atom": 105}], "other_changing_bonds": [{"atoms": "Si4–H19", "length_ang": 1.819, "bond_order": 0.57}, {"atoms": "O5–H19", "length_ang": 1.262, "bond_order": 0.37}]}, {"point": "the products' complex", "molecules": "Ge₃H₇O⁻ + SiH₄ + 3 H₂O", "free_energy_at_25_C_kJ_per_mol": {"ωB97M-V": 28.1, "PBE0-D3(BJ)": 41.8, "r²SCAN-D4": 30.1, "LC-ωPBE-D3(BJ)": 35.0, "ωB97M-V in C-PCM": 33.1}, "energy_without_thermal_terms_by_ωB97M-V_kJ_per_mol": -20.6, "centre": "Ge2", "centre's_charge": 0.58, "centre's_neighbours": [{"atoms": "Ge2–Si4", "group": "SiH₄, which leaves", "length_ang": 4.445, "bond_order": 0, "charge": 0.56}, {"atoms": "Ge2–Ge1", "group": "GeH₃", "length_ang": 2.453, "bond_order": 0.94, "charge": 0.21}, {"atoms": "Ge2–Ge3", "group": "GeH₃", "length_ang": 2.453, "bond_order": 0.94, "charge": 0.21}, {"atoms": "Ge2–O7", "group": "O", "length_ang": 1.78, "bond_order": 0.88, "charge": -0.96, "hydrogen_bonds_accepted": 3}, {"atoms": "Ge2–H12", "group": "H", "length_ang": 1.559, "bond_order": 0.91, "charge": -0.12}]}], "barrier": {"at_25_C_kJ_per_mol": {"ωB97M-V": 124.8, "PBE0-D3(BJ)": 125.5, "r²SCAN-D4": 126.0, "LC-ωPBE-D3(BJ)": 136.3, "ωB97M-V in C-PCM": 120.7}, "range_over_the_methods_kJ_per_mol": 15.6, "that_range_as_percent_of_ωB97M-V's_barrier": 12, "by_ωB97M-V_it_runs": "from the separate reactants to saddle 1", "its_parts_by_ωB97M-V_kJ_per_mol": {"energy_in_a_vacuum": 11.0, "the_continuum": 63.5, "zero_point_energy": -3.8, "thermal_enthalpy": -0.7, "minus_T_times_entropy": 54.9}, "the_same_rise_by_the_structures'_B3LYP-D4_kJ_per_mol": 126.2}, "rates": [{"celsius": 25, "barrier_by_ωB97M-V_kJ_per_mol": 124.8, "log10_of_the_rate_per_second_with_1_mol_per_L_of_etchant": {"ωB97M-V": -9.1, "PBE0-D3(BJ)": -9.2, "r²SCAN-D4": -9.3, "LC-ωPBE-D3(BJ)": -11.1, "ωB97M-V in C-PCM": -8.4}, "log10_of_the_dilute_rate_constant_from_the_separate_reactants_by_ωB97M-V_L_per_mol_s": -9.1}, {"celsius": 80, "barrier_by_ωB97M-V_kJ_per_mol": 134.9, "log10_of_the_rate_per_second_with_1_mol_per_L_of_etchant": {"ωB97M-V": -7.1, "PBE0-D3(BJ)": -7.1, "r²SCAN-D4": -7.2, "LC-ωPBE-D3(BJ)": -8.8, "ωB97M-V in C-PCM": -6.5}}], "net_reaction": {"about": "That bond's reaction with the neutral reagent, between separate molecules in the continuum with no explicit water, each at 1 mol/L but for water, which is pure. Against eight measured equilibria, ωB97M-V's net reactions are 28 kJ/mol (109%) too favourable for the four in which HF replaces a borate's OH, and 6 (47%) off on average for the rest.", "smiles": "O + [SiH3][GeH]([GeH3])[GeH3] >> [OH][GeH]([GeH3])[GeH3] + [SiH4]", "free_energy_at_25_C_kJ_per_mol": {"ωB97M-V": 0.7, "PBE0-D3(BJ)": 16.1, "r²SCAN-D4": 4.3, "LC-ωPBE-D3(BJ)": 11.0, "CCSD(T)": 8.8, "ωB97M-V in C-PCM": 2.3}, "energy_without_thermal_terms_by_ωB97M-V_kJ_per_mol": 19.9}, "other_saddles_or_held_points": {"about": "These are the structures' own B3LYP-D4 energies, with no thermal terms, above the reactants' complex. None is on the paths above.", "list": [{"between": ["the reactants' complex", "a side reaction's product"], "is_a_saddle": true, "energy_kJ_per_mol": 62.3, "changing_bonds_ang": ["Ge–Ge 2.73", "Ge–O 2.10", "O–H 1.55", "O–H 1.03"]}]}, "starts_in_the_search": 8807, "series": ["GeH–SiH₃, with SiH₃ or GeH₃ on the centre, in which what changes is the number of GeH₃ groups on the centre", "GeH(GeH₃)₂–SiH₃ with each etchant"], "structures_ang": {"the separate cluster": ["Si -0.802 1.005 1.896", "Ge -0.627 -0.116 -0.207", "Ge 0.534 1.290 -1.828", "Ge 0.560 -2.231 0.048", "H -1.515 0.162 2.893", "H -1.540 2.289 1.757", "H 0.556 1.301 2.423", "H -2.052 -0.408 -0.736", "H 0.637 0.581 -3.195", "H 1.963 1.597 -1.334", "H -0.204 2.631 -2.033", "H -0.168 -3.163 1.040", "H 0.675 -2.961 -1.307", "H 1.985 -1.978 0.582"], "the reactants' complex": ["Ge -1.845 0.172 1.643", "Ge 0.147 -1.021 0.899", "Ge -0.239 -2.074 -1.266", "Si 0.733 -2.682 2.514", "O 0.655 2.400 -1.791", "O -1.835 1.797 -2.270", "O 0.591 2.973 0.759", "O 2.415 0.490 -2.060", "H -2.400 1.104 0.546", "H -1.546 1.027 2.893", "H -2.950 -0.843 2.006", "H 1.324 -0.024 0.782", "H 1.033 -2.794 -1.761", "H -0.666 -1.044 -2.328", "H -1.361 -3.126 -1.130", "H 0.993 -2.069 3.845", "H 1.953 -3.425 2.098", "H -0.379 -3.658 2.661", "H 0.924 3.188 -2.286", "H -0.862 2.041 -2.092", "H -2.157 1.458 -1.422", "H 0.626 2.757 -0.234", "H 0.775 2.129 1.196", "H 1.735 1.240 -1.962", "H 2.337 -0.014 -1.238"], "held point 1": ["Ge -0.600 -0.462 1.783", "Ge 0.450 1.125 0.249", "Ge 2.876 1.325 0.483", "Si 1.819 -2.430 -0.612", "O -0.276 2.796 0.649", "O -1.019 -1.434 -2.177", "O -3.125 -0.091 -1.016", "O -2.881 2.626 -0.337", "H -1.543 -1.460 1.089", "H 0.477 -1.249 2.556", "H -1.427 0.347 2.812", "H 0.008 1.013 -1.219", "H 3.618 0.658 -0.692", "H 3.351 0.673 1.797", "H 3.262 2.820 0.517", "H 2.691 -2.078 0.588", "H 2.961 -2.673 -1.599", "H 1.585 -3.895 -0.238", "H -3.278 -0.535 -0.168", "H -0.190 -1.619 -1.643", "H -1.308 -2.309 -2.480", "H -2.345 -0.562 -1.400", "H -0.204 2.997 1.595", "H -1.984 2.741 0.050", "H -2.920 1.676 -0.587"], "intermediate 1": ["Ge -0.222 -2.486 1.162", "Ge -0.061 -1.161 -0.876", "Ge 2.173 -1.138 -1.859", "Si 0.804 2.582 -2.574", "O -0.483 0.553 -0.340", "O 0.361 1.051 2.184", "O -2.026 0.322 3.336", "O -3.035 0.807 0.703", "H 0.872 -2.059 2.160", "H -1.600 -2.314 1.833", "H -0.022 -3.978 0.824", "H -1.141 -1.565 -1.910", "H 3.123 -0.313 -0.969", "H 2.178 -0.543 -3.281", "H 2.710 -2.584 -1.935", "H 2.325 2.723 -2.560", "H 0.480 4.069 -2.712", "H 0.665 2.225 -4.052", "H -0.134 1.230 -1.016", "H 0.106 0.892 1.236", "H 1.041 0.385 2.368", "H -1.126 0.558 2.995", "H -2.017 -0.646 3.385", "H -2.812 0.645 1.644", "H -2.159 0.747 0.254"], "saddle 1": ["Ge -0.586 -2.468 1.380", "Ge 0.919 -1.102 0.028", "Ge 0.944 -1.815 -2.310", "Si 0.889 2.180 -2.469", "O 0.326 0.607 0.119", "O -1.923 1.342 3.095", "O -2.326 0.681 0.388", "O 0.792 1.739 2.475", "H -0.690 -1.923 2.821", "H -2.003 -2.467 0.766", "H -0.098 -3.931 1.451", "H 2.356 -1.138 0.618", "H 1.271 -3.323 -2.402", "H 1.991 -1.053 -3.152", "H -0.441 -1.591 -2.953", "H 2.319 2.184 -2.963", "H 0.566 3.658 -2.486", "H 0.153 1.701 -3.701", "H 0.567 1.264 -0.931", "H -2.187 1.084 2.184", "H -0.955 1.494 3.004", "H -1.333 0.637 0.246", "H -2.629 -0.233 0.279", "H 1.413 1.159 2.940", "H 0.666 1.313 1.573"], "the products' complex": ["Ge 1.160 -1.429 1.794", "Ge -0.862 -1.145 0.434", "Ge -0.497 -1.757 -1.913", "Si 2.745 0.745 -1.347", "O -1.589 1.799 -1.731", "O 0.065 2.131 1.953", "O -1.456 0.529 0.552", "O -3.789 0.852 1.669", "H 0.820 -1.480 3.303", "H 2.155 -0.263 1.594", "H 1.904 -2.738 1.442", "H -1.949 -2.105 1.006", "H -1.836 -1.999 -2.648", "H 0.249 -0.645 -2.686", "H 0.342 -3.050 -2.039", "H 1.472 1.286 -0.822", "H 2.888 1.113 -2.778", "H 3.882 1.316 -0.581", "H -1.524 1.293 -0.855", "H 0.961 1.774 1.876", "H -0.505 1.497 1.405", "H -3.620 0.891 2.621", "H -0.900 1.406 -2.286", "H -2.875 0.709 1.250", "H 2.758 -0.731 -1.216"]}, "run_times": ["search by a learned potential (OrbMol-v2) plus a model of solvation (25 atoms): 542 s on 32 vCPUs (AMD EPYC).", "convergence of saddles, with the descents to their ends, by B3LYP-D4 in C-PCM water, in PySCF, 4 runs (25 atoms): 854 to 1,461 s each on 8 vCPUs (AMD EPYC).", "relaxation of the lowest candidates by B3LYP-D4 in C-PCM water, in PySCF, 3 runs (25 atoms): 394 to 553 s each on 8 vCPUs (AMD EPYC).", "vibrations by B3LYP-D4 in C-PCM water, in PySCF, 7 runs (12 to 25 atoms): 206 to 1,279 s each on 16 vCPUs (AMD EPYC).", "def2-TZVPD single points in PySCF, in four functionals in SMD water, and in ωB97M-V also in C-PCM and a vacuum, 12 runs (3 to 25 atoms): 18 to 1,245 s each on 4 vCPUs (AMD EPYC, Intel Xeon).", "search by a learned potential (OrbMol-v2) plus a model of solvation, 3 runs (11 to 14 atoms): 18 to 298 s each on 16 vCPUs (AMD EPYC).", "relaxation of the lowest candidates by B3LYP-D4 in C-PCM water, in PySCF, 5 runs (3 to 14 atoms): 15 to 108 s each on 4 vCPUs (AMD EPYC).", "vibrations by B3LYP-D4 in C-PCM water, in PySCF, 3 runs (3 to 11 atoms): 7 to 101 s each on 4 vCPUs (AMD EPYC).", "search by a learned potential (OrbMol-v2) plus a model of solvation, 2 runs (3 to 5 atoms): 10 to 16 s each on 4 vCPUs (AMD EPYC)."]}